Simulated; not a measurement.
{"formula": "K2Ni2NpSe4", "space_group": "C2/m", "property": "magnetic ground state among collinear orders", "method": {"name": "r²SCAN", "program": "dft", "known_error": "On compounds of Ce, Yb and the actinides in our tests, it told rightly whether a magnet has a net moment or is an antiferromagnet in 29 of 41, and gave moments to 30 of 43 that have no magnetic order."}, "notes": ["The moments are spins alone, and a site's is that within a sphere whose radius is about 0.4 of its atom's shortest bond.", "A label such as Se1 counts that element's sites, in the structure's order.", "The values with spin–orbit coupling rest on a further run, with no atom moved and the spins started along c. All the others leave it out. A small change in an actinide's spin doesn't show that the coupling matters little.", "The polarisation is averaged over about 0.1 eV.", "A partly filled 5f shell has several states in r²SCAN, and a calculation can end in one that is up to 0.1 eV per atom above the lowest, with another gap and another ranking of the magnetic orders. In our tests, r²SCAN's volumes for metals with moments on uranium, plutonium or americium ran from 6% too small to 15% too large.", "The moments on neptunium are the spins alone, without the orbital moment, which opposes the spin and is usually as large or larger. The real moments on neptunium, and their order, may be quite different, and in many such metals they vanish.", "The fillings of the 5f orbitals in these states weren't compared, so some of the difference between them may not be a coupling of the spins.", "r²SCAN can give a metal moments that are too large, or that the real one lacks, and can choose the wrong order."], "caution": "Some of these results are doubtful; see the notes after them.", "structure": {"cell": {"a": 15.005, "b": 4.02, "c": 7.96, "beta": 110.48}, "sites": [["K", "4i", 0.1316, 0, 0.5554], ["Ni", "4i", 0.3113, 0, 0.0104], ["Np", "2a", 0, 0, 0], ["Se", "4i", 0.2033, 0, 0.1785], ["Se", "4i", 0.4717, 0, 0.2343]], "relaxed_in": "r²SCAN", "starting_structure": "a calculated one from the Alexandria database"}, "values": {"magnetic_order": "ferrimagnetic", "kind_of_order_is_decided_in_this_method": false, "net_moment_μB_per_formula_unit": 1.0, "magnetisation_T": 0.052, "site_moments_μB": {"Ni": -1.09, "Np": 3.47, "Se1": -0.12, "Se2": -0.08}, "spin_polarisation_at_fermi_level_percent": 100, "whole_band_gap_of_the_insulating_spin_eV": 2.01, "with_spin_orbit": {"sizes_of_spin_moments_μB": {"Ni": 1.07, "Np": 3.29}, "net_spin_moment_μB_per_formula_unit": 0.89}, "without_it_on_the_same_k_points": {"sizes_of_spin_moments_μB": {"Ni": 1.09, "Np": 3.47}, "net_spin_moment_μB_per_formula_unit": 1.0}, "list_of_orders": [{"order": "the ground state's order (spins opposed in none of the Ni–Ni pairs at 2.71 Å, all of the Ni–Np pairs at 3.51 Å, all at 4.67 Å and all at 7.68 Å)", "energy_meV_per_magnetic_atom": -66}, {"order": "spins opposed in none of the Ni–Ni pairs at 2.71 Å, all of the Ni–Np pairs at 3.51 Å, all at 4.67 Å and none at 7.68 Å", "energy_meV_per_magnetic_atom": -66}, {"order": "spins opposed in none of the Ni–Ni pairs at 2.71 Å, half of the Ni–Np pairs at 3.51 Å, half at 4.67 Å and half at 7.68 Å", "energy_meV_per_magnetic_atom": -46}, {"order": "parallel spins", "energy_meV_per_magnetic_atom": 0}, {"order": "spins opposed in all of the Ni–Ni pairs at 2.71 Å, all of the Ni–Np pairs at 3.51 Å, none at 4.67 Å and none at 7.68 Å", "energy_meV_per_magnetic_atom": 15.3}]}, "ground_state": {"method": "r²SCAN", "program": "dft", "energy_above_hull_meV_per_atom": 34}, "notes_on_the_results": {"notes": ["By their coarse meshes of k-points, the list's energies can be several meV off.", "The magnetic order is undecided, since the lowest states are too close to rank with confidence. One of them has opposed spins and no net moment, and the values are for another. Spins are parallel out to 2.69 Å, and opposed in all of the Ni–Np pairs at 3.50 Å and in none of the Ni–Ni pairs at 4.02 Å.", "This is the lowest state found from 12 collinear starts. The list's distances and energies, per Ni or Np atom, are from rougher runs with fewer k-points, on the structure relaxed from parallel spins. With the two compared states relaxed and with the full k-points, this state lies 70 meV per Ni or Np atom below parallel spins. The list leaves out further states, from −29 up.", "It is a half-metal, with its gap in the minority spin. DFT can miss strong correlation in the 5f bands of neptunium, so the real states at the Fermi level may be quite different."]}}